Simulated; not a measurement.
{"formula": "CsMgPS4", "space_group": "P2_1/m", "property": "band gap", "method": {"name": "HSE06, without phonons or spin–orbit coupling, but for the values that name the coupling", "program": "dft", "known_error": "In our tests on 150 semiconductors to which it gave 1 to 4 eV, HSE06 missed the measured gap by 0.3 eV on average, and was up to about 1 eV too narrow in ionic ones."}, "values": {"band_gap_eV": 3.46, "gap_type": "direct", "valence_top_at": "Γ", "conduction_bottom_at": "Γ", "least_direct_gap_eV": 3.46, "band_gap_with_spin_orbit_eV": 3.46}, "structure": {"cell": {"a": 6.054, "b": 6.691, "c": 9.142, "beta": 108.89}, "sites": [["Cs", "2e", 0.2391, 0.25, 0.4372], ["Mg", "2e", 0.2717, 0.25, 0.9546], ["P", "2e", 0.7096, 0.25, 0.8426], ["S", "2e", 0.8994, 0.25, 0.6953], ["S", "2e", 0.9353, 0.25, 0.0612], ["S", "4f", 0.4878, 0.0083, 0.8094]], "relaxed_in": "r²SCAN+rVV10", "starting_structure": "a calculated one from the Alexandria database"}, "ground_state": {"method": "r²SCAN+rVV10", "program": "dft", "energy_above_hull_meV_per_atom": 18, "band_gap_eV": 2.82, "magnetic_order": "none"}, "notes_on_the_results": {"notes": ["Spin–orbit coupling doesn't change the gap in r²SCAN on this structure, and so is taken not to change HSE06's."]}, "run_times": {"this_property": ["HSE06 single point with band energies (14 atoms, 24 k-points, bands at 3 k-points): 19 s on 16 vCPUs (Intel Xeon).", "r²SCAN single point (14 atoms, 24 k-points): 8 s on 4 vCPUs (Intel Xeon).", "r²SCAN single point (14 atoms, 120 k-points): 4 s on 16 vCPUs (AMD EPYC).", "r²SCAN single point with band energies (14 atoms, 24 k-points, bands at 86 k-points): 10 s on 16 vCPUs (Intel Xeon).", "r²SCAN single point with band energies (14 atoms, 24 k-points, bands at 5 k-points): 12 s on 4 vCPUs (Intel Xeon).", "r²SCAN+SOC single point with band energies (14 atoms, 24 k-points, with a search for the band edges over many further k-points): 15 s on 16 vCPUs (Intel Xeon).", "Together these used 14 vCPU-minutes.", "Of these, the runs added for a study of the band edges with spin–orbit coupling (methods run: r²SCAN, r²SCAN+SOC) used 9.1 vCPU-minutes.", "A calculation may also rest on runs that weren't added for it."]}}